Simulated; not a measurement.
{"formula": "Fe4Pd7Pt", "space_group": "P-1", "property": "magnetic ground state among collinear orders", "method": {"name": "r²SCAN", "program": "dft", "known_error": "On metals of V to Ni other than oxides and halides in our tests, it told rightly whether a magnet has a net moment or is an antiferromagnet in 82 of 96, made strong magnets' net moments 14% too large on average, and gave moments to 13 of 22 that have no magnetic order. Its competing phases and elements may have used any of our builds. Put on one zero, their energies agreed within 0.13 meV per atom in nine of ten, but about one magnetic run in fifty ended in another state."}, "notes": ["The moments are spins alone, and a site's is that within a sphere whose radius is about 0.4 of its atom's shortest bond.", "A label such as Fe1 counts that element's sites, in the structure's order.", "The values with spin–orbit coupling rest on a further run, with no atom moved and the spins started along c. All the others leave it out.", "Moments that are too large can reverse the polarisation's sign, as they do in iron.", "r²SCAN puts the magnetic metals Cr, Fe and Co too low in energy beside many of their compounds, so one that has been made can seem unstable, most of all where that element is among its competing phases.", "In our tests r²SCAN made most magnetic metals' net moments too large, a few by over half. A weak moment can be several times too large, and even a large one may not be real."], "caution": "Some of these results are doubtful; see the notes after them.", "structure": {"cell": {"a": 4.764, "b": 5.43, "c": 7.132, "alpha": 102.18, "beta": 108.3, "gamma": 89.16}, "sites": [["Fe", "2i", 0.1854, 0.9166, 0.6724], ["Fe", "2i", 0.332, 0.3439, 0.3316], ["Pd", "1a", 0, 0, 0], ["Pd", "2i", 0.1704, 0.4083, 0.6528], ["Pd", "2i", 0.319, 0.8437, 0.342], ["Pd", "2i", 0.4997, 0.2495, 0.0052], ["Pt", "1c", 0, 0.5, 0]], "relaxed_in": "r²SCAN", "starting_structure": "a calculated one from the Alexandria database"}, "values": {"magnetic_order": "ferromagnetic", "kind_of_order_is_decided_in_this_method": true, "net_moment_μB_per_formula_unit": 15.63, "magnetisation_T": 1.07, "site_moments_μB": {"Fe1": 3.4, "Fe2": 3.35, "Pd1": 0.3, "Pd2": 0.35, "Pd3": 0.37, "Pd4": 0.29, "Pt": 0.33}, "spin_polarisation_at_fermi_level_percent": -61, "with_spin_orbit": {"sizes_of_spin_moments_μB": {"Fe": 3.38, "Pd": 0.33, "Pt": 0.33}, "net_spin_moment_μB_per_formula_unit": 15.65}, "without_it_on_the_same_k_points": {"sizes_of_spin_moments_μB": {"Fe": 3.38, "Pd": 0.34, "Pt": 0.34}, "net_spin_moment_μB_per_formula_unit": 15.69}, "list_of_orders": [{"order": "parallel spins", "energy_meV_per_magnetic_atom": 0}, {"order": "spins opposed in none of the Fe2–Fe2 pairs at 2.67 Å, none of the Fe1–Fe2 pairs at 2.85 Å, none of the Fe1–Fe1 pairs at 2.86 Å and all at 4.60 Å", "energy_meV_per_magnetic_atom": 43}, {"order": "spins opposed in none of the Fe2–Fe2 pairs at 2.67 Å, none of the Fe1–Fe2 pairs at 2.85 Å, all of the Fe1–Fe1 pairs at 2.86 Å and none at 4.60 Å", "energy_meV_per_magnetic_atom": 76}, {"order": "spins opposed in all of the Fe2–Fe2 pairs at 2.67 Å, none of the Fe1–Fe2 pairs at 2.85 Å, none of the Fe1–Fe1 pairs at 2.86 Å and none at 4.60 Å", "energy_meV_per_magnetic_atom": 82}]}, "ground_state": {"method": "r²SCAN", "program": "dft", "energy_above_hull_meV_per_atom": 63}, "notes_on_the_results": {"notes": ["By their coarse meshes of k-points, the list's energies can be several meV off.", "The polarisation is averaged over about 0.1 eV, and is negative since it favours the minority spin.", "This is the lowest state found from 36 collinear starts. The list's distances and energies, per Fe, are from rougher runs with fewer k-points, on the structure relaxed from parallel spins. With the two compared states relaxed and with the full k-points, the best other state lies 38 meV per Fe higher. The list leaves out further states, from +77 up."]}}